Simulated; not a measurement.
{"formula": "YPd9Ag2", "space_group": "P4/mmm", "property": "optical response and colour of a metal", "method": {"name": "r²SCAN", "program": "dft", "known_error": "In our tests on 21 metals, its reflectance near 633 nm missed the measured one by 4 percentage points in the median, but by 19 to 28 in copper, TiN and AuAl₂, and in an earlier test by 38 in VN."}, "notes": ["The spectrum is that of independent particles, without local fields or spin–orbit coupling. The free electrons' damping isn't calculated, but taken as 0.1 eV. The transitions between bands are smeared by 0.1 eV, and their lifetimes, which would smooth peaks and dips, are left out.", "A reflectance is a flat surface's at normal incidence, and the colour is that of its mirror reflection in daylight. They and ε are means over polarisations. The film is free-standing and has that mean ε, and the sunlight is AM1.5G. The sphere is far smaller than the wavelength, and a value for a range is a mean over photon energy.", "The lowest plasmon is taken as the first energy at which ε₁ rises through zero with an ε₂ under 2, or under 5 if that zero is sharp. The strongest peak of energy loss can lie far higher. Over 8 eV ε₁ often grazes zero, so the plasmon can be many eV wide, and another zero could have counted. Its energy hasn't been tested against measurement."], "values": {"unscreened_plasma_energy_of_free_electrons_eV": 4.29, "least_unscreened_plasma_energy_over_polarisations_eV": 3.98, "polarisation_of_plasmon_and_onset": "across c", "lowest_plasmon_eV": 8.07, "interband_onset_eV": null, "reflectance_percent": {"450 nm": 53, "550 nm": 56, "633 nm": 62, "650 nm": 63}, "permittivity_at_633_nm": {"ε1": -8.3, "ε2": 17}, "interband_ε2": {"0.5 eV": 102, "0.75 eV": 63, "1 eV": 34, "1.25 eV": 28, "1.5 eV": 26, "2 eV": 16, "3 eV": 12, "5 eV": 6.5}, "plasmonic_quality_−ε1/ε2_at_633_nm": 0.47, "colour_CIELAB": {"L*": 80, "a*": 4, "b*": 3, "C*": 5}, "sunlight_absorbed_by_an_opaque_piece_percent": 35, "daylight_through_a_10_nm_film_percent": 28, "width_of_hyperbolic_range_eV": 0.0, "absorption_of_a_small_sphere_in_water_um2_per_um3": {"400 to 700 nm": 18, "700 to 1350 nm": 4.8}, "mean_interband_ε2_from_800_to_2500_nm": 47}, "structure": {"cell": {"a": 4.016, "c": 11.932}, "sites": [["Y", "1a", 0, 0, 0], ["Pd", "1c", 0.5, 0.5, 0], ["Pd", "2e", 0, 0.5, 0.5], ["Pd", "2h", 0.5, 0.5, 0.3368], ["Pd", "4i", 0, 0.5, 0.1741], ["Ag", "2g", 0, 0, 0.3387]], "relaxed_in": "r²SCAN", "starting_structure": "a calculated one from the Alexandria database"}, "ground_state": {"method": "r²SCAN", "program": "dft", "energy_above_hull_meV_per_atom": 18, "magnetic_order": "none"}, "notes_on_the_results": {"notes": ["The free electrons' plasma energy is 4.29 eV (4.4 across c and 4.0 along c). The plasmon is given for light polarised across c, where the crystal conducts best. With the transitions between bands, the lowest plasmon lies at 8.07 eV, where that polarisation's ε₁ rises through zero and ε₂, with the free electrons' part, is 1.9.", "For light polarised across c, the ε₂ of the transitions between bands is already over 1 at 0.3 eV, the lowest energy that is looked at, so no onset is given. A clear window, in which it stays under 1 just above the plasmon, is looked for only where the plasmon lies under 5 eV.", "The absorption of a small sphere of it in water has no strong, clear peak between 0.5 and 5 eV, but rises to 78 μm² per μm³ by 5 eV. The sphere's plasmon needs ε₁ near −3.5 and a small ε₂."]}, "run_times": {"this_property": ["r²SCAN single point with independent-particle optics (12 atoms, 324 k-points, 162-point k-mesh for the optics, 215 bands, k·p interpolation between the k-points): 3.6 min on 4 vCPUs (Intel Xeon)."]}}